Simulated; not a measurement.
{"formula": "Y3MnAl3Si2", "space_group": "P-62m", "property": "electric field gradients and quadrupole couplings", "method": {"name": "r²SCAN", "program": "dft", "known_error": "In our tests on 74 crystals, none a known magnet or with a U, 83 quadrupole couplings lay typically 10% from the measured ones, but small ones can be far off, and in four salts with nearly degenerate d orbitals Fe's Mössbauer splittings were mostly 1.6 to 3 times too large."}, "notes": ["The gradients are for atoms at rest. Vzz is the tensor's principal value of largest size. A coupling is the size of eQVzz/h, for the isotope's tabulated quadrupole moment Q (Stone, IAEA, INDC(NDS)-0833, 2021).", "The gradients are those of the magnetic state, whose order, uneven filling of the orbitals or slight distortion can give a site a gradient or an asymmetry that the structure's symmetry forbids. Where it makes a site's atoms differ, the largest is given. An NQR line leaves out the hyperfine field of that order, which would split it.", "The remaining notes are on the crystal's structure and ground state.", "r²SCAN can give a metal moments that are too large, or that the real one lacks, and can choose the wrong order."], "caution": "Some of these results are doubtful; see the notes after them.", "values": {"sites": {"Y": {"Vzz_1e21_V_per_m2": -2.74, "asymmetry": 0.69}, "Mn": {"Vzz_1e21_V_per_m2": -2.64, "asymmetry": 0.0, "isotope": "55Mn", "quadrupole_coupling_size_MHz": 21.1, "highest_NQR_line_MHz": 6.32}, "Al": {"Vzz_1e21_V_per_m2": -1.8, "asymmetry": 0.35, "Vzz_axis": "along c", "isotope": "27Al", "quadrupole_coupling_size_MHz": 6.4, "highest_NQR_line_MHz": 1.87}, "Si": {"Vzz_1e21_V_per_m2": -3.31, "asymmetry": 0.0}}}, "structure": {"cell": {"a": 6.916, "c": 4.225}, "sites": [["Y", "3f", 0.4157, 0, 0], ["Mn", "1a", 0, 0, 0], ["Al", "3g", 0.7624, 0, 0.5], ["Si", "2d", "1/3", "2/3", 0.5]], "relaxed_in": "r²SCAN", "starting_structure": "a calculated one from the Alexandria database"}, "ground_state": {"method": "r²SCAN", "program": "dft", "energy_above_hull_meV_per_atom": 0, "magnetic_order": "antiferromagnetic"}, "notes_on_the_results": {"notes": ["By Löwdin's projections, Al's p orbital along the axis of Vzz holds 0.93 electrons, and the two across it 0.72 each on average. These counts move charge from anions to cations, so they compare only between sites with like neighbours, and to about 0.03 electron. In our tests such counts followed large changes of a gradient, but not always those of about 10%.", "At Y, Mn and Si, a coarser mesh of k-points may change the gradient by up to a quarter, or by 0.04 × 10²¹ V/m² where it is small."]}, "run_times": {"this_property": ["r²SCAN single point with electric field gradients, 2 runs (18 atoms, spin-polarised): 25 s (294 k-points) and 38 s (648 k-points) on 16 vCPUs (AMD EPYC).", "r²SCAN single point (18 atoms, 294 k-points, spin-polarised): 26 s on 16 vCPUs (AMD EPYC).", "Together these used 24 vCPU-minutes."]}}